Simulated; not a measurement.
{"series": "A molecule breaks one of a surface atom's bonds (the etchant: HF; the proton's relay: HF; the surface: α-cristobalite SiO₂(101) with 4.9 single silanols per nm²; the site: 1; the atom's end groups at first: F; the kind of bond: one to the solid; the earlier steps' gas: HF)", "what_changes": "the number of earlier steps on that atom", "about": "These values are gathered from the members' own records, and the series may have further members that aren't given here. A pair of members is compared in the methods that have both. The methods disagree on it if two put it in opposite orders, each by more than any stated margin, and it's otherwise too close to tell if one is within that margin. Signs are counted likewise. A percentage is null where the mean size is within the margin. Agreement between methods doesn't show that they're right.", "quantities": [{"quantity": "the barrier from the lowest earlier minimum on the surface to the saddle, in eV", "methods_and_checks": ["Plane-wave PAW DFT on slabs in the DFT code, with no zero-point terms. A learned potential proposed the structures, r²SCAN+rVV10 converged them, and any other method is a single point on those. Where 17 saddles from the same search were set against experiments, mostly for small molecules on silicon and metals, r²SCAN+rVV10's energy from the gas was off by 0.38 eV on average (70% of their mean size), and too low in 16. Against seven measured activation energies of eliminations from silanes, halodisilanes and germanes in the gas, r²SCAN+rVV10 with zero-point terms was off by 0.18 eV on average (8%), and missed our mark on the changes between like reactions (0.28 eV off, or about 100% of their mean size). On those molecules ωB97M-V (7%) and CCSD(T) (5%) met our marks. The highest step of one atom's removal didn't predict the measured activation energies of eight whole etches of Si and SiO₂, and missed our mark. Three of those, all by halogens or their atoms, had a stage for which no path to a stable product was found, and the other five were off by 0.8 eV on average (about 80%). RPBE has no dispersion term, so can put a state that dispersion binds, as it does a large adsorbed molecule, far too high. The methods' agreement is therefore also counted without it. A value “on a cluster” is a hybrid's on the slab, corrected to the named method on a cluster that is cut from it, and so isn't independent of that hybrid's."], "members": [{"member": "0, (*O)₃SiF, bond to *O (a back bond)", "r²SCAN+rVV10": 1.44, "CCSD(T) on a cluster": 1.67, "HSE06-D3(BJ)": 1.59, "rev-vdW-DF2": 1.46, "RPBE": 1.57, "ωB97M-V": 1.52}, {"member": "1, (*O)₂SiF₂, bond to *O (a back bond)", "note": "Its own record lists a doubt.", "r²SCAN+rVV10": 1.41, "CCSD(T) on a cluster": 1.65, "HSE06-D3(BJ)": 1.56, "rev-vdW-DF2": 1.49, "RPBE": 1.69, "ωB97M-V": 1.49}, {"member": "2, (*O)SiF₃, bond to *O (a back bond)", "note": "Its own record lists a doubt. Its path starts after some of the surface's atoms have changed their bonds, whose barrier wasn't calculated.", "r²SCAN+rVV10": 1.24, "CCSD(T) on a cluster": 1.59, "HSE06-D3(BJ)": 1.47, "rev-vdW-DF2": 1.42, "RPBE": 2.09, "ωB97M-V": 1.4}], "agreement": {"margin": 0.03, "all methods but CCSD(T) on a cluster and RPBE": {"on_each_member's_sign": {"agree": 3, "disagree": 0}, "on_each_pair's_order": {"agree": 2, "disagree": 0, "too_close_to_tell": 1}}, "all methods": {"on_each_member's_sign": {"agree": 3, "disagree": 0}, "on_each_pair's_order": {"agree": 0, "disagree": 2, "too_close_to_tell": 1}}, "HSE06-D3(BJ) against r²SCAN+rVV10": {"on_each_member's_sign": {"agree": 3, "disagree": 0}, "on_each_pair's_order": {"agree": 2, "disagree": 0, "too_close_to_tell": 1}, "mean_difference": 0.177, "mean_absolute_difference_as_percent_of_the_mean_size": 13.0, "mean_absolute_difference_in_changes_between_members_as_percent_of_their_mean_size": 40.0}, "rev-vdW-DF2 against r²SCAN+rVV10": {"on_each_member's_sign": {"agree": 3, "disagree": 0}, "on_each_pair's_order": {"agree": 2, "disagree": 0, "too_close_to_tell": 1}, "mean_difference": 0.0933, "mean_absolute_difference_as_percent_of_the_mean_size": 6.8, "mean_absolute_difference_in_changes_between_members_as_percent_of_their_mean_size": 80.0}, "ωB97M-V against r²SCAN+rVV10": {"on_each_member's_sign": {"agree": 3, "disagree": 0}, "on_each_pair's_order": {"agree": 2, "disagree": 0, "too_close_to_tell": 1}, "mean_difference": 0.107, "mean_absolute_difference_as_percent_of_the_mean_size": 7.8, "mean_absolute_difference_in_changes_between_members_as_percent_of_their_mean_size": 40.0}, "CCSD(T) on a cluster against r²SCAN+rVV10": {"on_each_member's_sign": {"agree": 3, "disagree": 0}, "on_each_pair's_order": {"agree": 2, "disagree": 0, "too_close_to_tell": 1}, "mean_difference": 0.273, "mean_absolute_difference_as_percent_of_the_mean_size": 20.0, "mean_absolute_difference_in_changes_between_members_as_percent_of_their_mean_size": 60.0}, "RPBE against r²SCAN+rVV10": {"on_each_member's_sign": {"agree": 3, "disagree": 0}, "on_each_pair's_order": {"agree": 0, "disagree": 2, "too_close_to_tell": 1}, "mean_difference": 0.42, "mean_absolute_difference_as_percent_of_the_mean_size": 30.8, "mean_absolute_difference_in_changes_between_members_as_percent_of_their_mean_size": 360.0}}}, {"quantity": "the largest rise on the whole way from the reactants to the products, any desorption included, in eV", "methods_and_checks": ["Plane-wave PAW DFT on slabs in the DFT code, with no zero-point terms. A learned potential proposed the structures, r²SCAN+rVV10 converged them, and any other method is a single point on those. Where 17 saddles from the same search were set against experiments, mostly for small molecules on silicon and metals, r²SCAN+rVV10's energy from the gas was off by 0.38 eV on average (70% of their mean size), and too low in 16. Against seven measured activation energies of eliminations from silanes, halodisilanes and germanes in the gas, r²SCAN+rVV10 with zero-point terms was off by 0.18 eV on average (8%), and missed our mark on the changes between like reactions (0.28 eV off, or about 100% of their mean size). On those molecules ωB97M-V (7%) and CCSD(T) (5%) met our marks. The highest step of one atom's removal didn't predict the measured activation energies of eight whole etches of Si and SiO₂, and missed our mark. Three of those, all by halogens or their atoms, had a stage for which no path to a stable product was found, and the other five were off by 0.8 eV on average (about 80%). RPBE has no dispersion term, so can put a state that dispersion binds, as it does a large adsorbed molecule, far too high. The methods' agreement is therefore also counted without it. A value “on a cluster” is a hybrid's on the slab, corrected to the named method on a cluster that is cut from it, and so isn't independent of that hybrid's."], "members": [{"member": "0, (*O)₃SiF, bond to *O (a back bond)", "r²SCAN+rVV10": 1.44, "CCSD(T) on a cluster": 1.67, "HSE06-D3(BJ)": 1.59, "rev-vdW-DF2": 1.46, "RPBE": 1.57, "ωB97M-V": 1.52}, {"member": "1, (*O)₂SiF₂, bond to *O (a back bond)", "note": "Its own record lists a doubt.", "r²SCAN+rVV10": 1.41, "CCSD(T) on a cluster": 1.65, "HSE06-D3(BJ)": 1.56, "rev-vdW-DF2": 1.49, "RPBE": 1.69, "ωB97M-V": 1.49}, {"member": "2, (*O)SiF₃, bond to *O (a back bond)", "note": "Its own record lists a doubt. Its path starts after some of the surface's atoms have changed their bonds, whose barrier wasn't calculated.", "r²SCAN+rVV10": 1.24, "CCSD(T) on a cluster": 1.59, "HSE06-D3(BJ)": 1.47, "rev-vdW-DF2": 1.42, "RPBE": 2.09, "ωB97M-V": 1.4}], "agreement": {"margin": 0.03, "all methods but CCSD(T) on a cluster and RPBE": {"on_each_member's_sign": {"agree": 3, "disagree": 0}, "on_each_pair's_order": {"agree": 2, "disagree": 0, "too_close_to_tell": 1}}, "all methods": {"on_each_member's_sign": {"agree": 3, "disagree": 0}, "on_each_pair's_order": {"agree": 0, "disagree": 2, "too_close_to_tell": 1}}, "HSE06-D3(BJ) against r²SCAN+rVV10": {"on_each_member's_sign": {"agree": 3, "disagree": 0}, "on_each_pair's_order": {"agree": 2, "disagree": 0, "too_close_to_tell": 1}, "mean_difference": 0.177, "mean_absolute_difference_as_percent_of_the_mean_size": 13.0, "mean_absolute_difference_in_changes_between_members_as_percent_of_their_mean_size": 40.0}, "rev-vdW-DF2 against r²SCAN+rVV10": {"on_each_member's_sign": {"agree": 3, "disagree": 0}, "on_each_pair's_order": {"agree": 2, "disagree": 0, "too_close_to_tell": 1}, "mean_difference": 0.0933, "mean_absolute_difference_as_percent_of_the_mean_size": 6.8, "mean_absolute_difference_in_changes_between_members_as_percent_of_their_mean_size": 80.0}, "ωB97M-V against r²SCAN+rVV10": {"on_each_member's_sign": {"agree": 3, "disagree": 0}, "on_each_pair's_order": {"agree": 2, "disagree": 0, "too_close_to_tell": 1}, "mean_difference": 0.107, "mean_absolute_difference_as_percent_of_the_mean_size": 7.8, "mean_absolute_difference_in_changes_between_members_as_percent_of_their_mean_size": 40.0}, "CCSD(T) on a cluster against r²SCAN+rVV10": {"on_each_member's_sign": {"agree": 3, "disagree": 0}, "on_each_pair's_order": {"agree": 2, "disagree": 0, "too_close_to_tell": 1}, "mean_difference": 0.273, "mean_absolute_difference_as_percent_of_the_mean_size": 20.0, "mean_absolute_difference_in_changes_between_members_as_percent_of_their_mean_size": 60.0}, "RPBE against r²SCAN+rVV10": {"on_each_member's_sign": {"agree": 3, "disagree": 0}, "on_each_pair's_order": {"agree": 0, "disagree": 2, "too_close_to_tell": 1}, "mean_difference": 0.42, "mean_absolute_difference_as_percent_of_the_mean_size": 30.8, "mean_absolute_difference_in_changes_between_members_as_percent_of_their_mean_size": 360.0}}}, {"quantity": "the saddle's energy from the gas, in eV", "methods_and_checks": ["Plane-wave PAW DFT on slabs in the DFT code, with no zero-point terms. A learned potential proposed the structures, r²SCAN+rVV10 converged them, and any other method is a single point on those. Where 17 saddles from the same search were set against experiments, mostly for small molecules on silicon and metals, r²SCAN+rVV10's energy from the gas was off by 0.38 eV on average (70% of their mean size), and too low in 16. Against seven measured activation energies of eliminations from silanes, halodisilanes and germanes in the gas, r²SCAN+rVV10 with zero-point terms was off by 0.18 eV on average (8%), and missed our mark on the changes between like reactions (0.28 eV off, or about 100% of their mean size). On those molecules ωB97M-V (7%) and CCSD(T) (5%) met our marks. The highest step of one atom's removal didn't predict the measured activation energies of eight whole etches of Si and SiO₂, and missed our mark. Three of those, all by halogens or their atoms, had a stage for which no path to a stable product was found, and the other five were off by 0.8 eV on average (about 80%). RPBE has no dispersion term, so can put a state that dispersion binds, as it does a large adsorbed molecule, far too high. The methods' agreement is therefore also counted without it. A value “on a cluster” is a hybrid's on the slab, corrected to the named method on a cluster that is cut from it, and so isn't independent of that hybrid's."], "members": [{"member": "0, (*O)₃SiF, bond to *O (a back bond)", "r²SCAN+rVV10": 0.12, "CCSD(T) on a cluster": 0.55, "HSE06-D3(BJ)": 0.37, "rev-vdW-DF2": 0.25, "RPBE": 0.86, "ωB97M-V": 0.38}, {"member": "1, (*O)₂SiF₂, bond to *O (a back bond)", "note": "Its own record lists a doubt.", "r²SCAN+rVV10": -0.01, "CCSD(T) on a cluster": 0.45, "HSE06-D3(BJ)": 0.28, "rev-vdW-DF2": 0.19, "RPBE": 1.01, "ωB97M-V": 0.26}, {"member": "2, (*O)SiF₃, bond to *O (a back bond)", "note": "Its own record lists a doubt. Its path starts after some of the surface's atoms have changed their bonds, whose barrier wasn't calculated.", "r²SCAN+rVV10": -0.12, "CCSD(T) on a cluster": 0.46, "HSE06-D3(BJ)": 0.25, "rev-vdW-DF2": 0.16, "RPBE": 1.4, "ωB97M-V": 0.25}], "agreement": {"margin": 0.03, "all methods but CCSD(T) on a cluster and RPBE": {"on_each_member's_sign": {"agree": 1, "disagree": 1, "too_close_to_tell": 1}, "on_each_pair's_order": {"agree": 2, "disagree": 0, "too_close_to_tell": 1}}, "all methods": {"on_each_member's_sign": {"agree": 1, "disagree": 1, "too_close_to_tell": 1}, "on_each_pair's_order": {"agree": 0, "disagree": 3}}, "HSE06-D3(BJ) against r²SCAN+rVV10": {"on_each_member's_sign": {"agree": 1, "disagree": 1, "too_close_to_tell": 1}, "on_each_pair's_order": {"agree": 2, "disagree": 0, "too_close_to_tell": 1}, "mean_difference": 0.303, "mean_absolute_difference_as_percent_of_the_mean_size": 364.0, "mean_absolute_difference_in_changes_between_members_as_percent_of_their_mean_size": 50.0}, "rev-vdW-DF2 against r²SCAN+rVV10": {"on_each_member's_sign": {"agree": 1, "disagree": 1, "too_close_to_tell": 1}, "on_each_pair's_order": {"agree": 2, "disagree": 0, "too_close_to_tell": 1}, "mean_difference": 0.203, "mean_absolute_difference_as_percent_of_the_mean_size": 244.0, "mean_absolute_difference_in_changes_between_members_as_percent_of_their_mean_size": 62.5}, "ωB97M-V against r²SCAN+rVV10": {"on_each_member's_sign": {"agree": 1, "disagree": 1, "too_close_to_tell": 1}, "on_each_pair's_order": {"agree": 2, "disagree": 0, "too_close_to_tell": 1}, "mean_difference": 0.3, "mean_absolute_difference_as_percent_of_the_mean_size": 360.0, "mean_absolute_difference_in_changes_between_members_as_percent_of_their_mean_size": 45.8}, "CCSD(T) on a cluster against r²SCAN+rVV10": {"on_each_member's_sign": {"agree": 1, "disagree": 1, "too_close_to_tell": 1}, "on_each_pair's_order": {"agree": 2, "disagree": 0, "too_close_to_tell": 1}, "mean_difference": 0.49, "mean_absolute_difference_as_percent_of_the_mean_size": 588.0, "mean_absolute_difference_in_changes_between_members_as_percent_of_their_mean_size": 62.5}, "RPBE against r²SCAN+rVV10": {"on_each_member's_sign": {"agree": 1, "disagree": 1, "too_close_to_tell": 1}, "on_each_pair's_order": {"agree": 0, "disagree": 3}, "mean_difference": 1.09, "mean_absolute_difference_as_percent_of_the_mean_size": 1312.0, "mean_absolute_difference_in_changes_between_members_as_percent_of_their_mean_size": 325.0}}}, {"quantity": "the adsorption energy, in eV", "methods_and_checks": ["Plane-wave PAW DFT on slabs in the DFT code, with no zero-point terms. A learned potential proposed the structures, r²SCAN+rVV10 converged them, and any other method is a single point on those. Where 17 saddles from the same search were set against experiments, mostly for small molecules on silicon and metals, r²SCAN+rVV10's energy from the gas was off by 0.38 eV on average (70% of their mean size), and too low in 16. Against seven measured activation energies of eliminations from silanes, halodisilanes and germanes in the gas, r²SCAN+rVV10 with zero-point terms was off by 0.18 eV on average (8%), and missed our mark on the changes between like reactions (0.28 eV off, or about 100% of their mean size). On those molecules ωB97M-V (7%) and CCSD(T) (5%) met our marks. The highest step of one atom's removal didn't predict the measured activation energies of eight whole etches of Si and SiO₂, and missed our mark. Three of those, all by halogens or their atoms, had a stage for which no path to a stable product was found, and the other five were off by 0.8 eV on average (about 80%). RPBE has no dispersion term, so can put a state that dispersion binds, as it does a large adsorbed molecule, far too high. The methods' agreement is therefore also counted without it. A value “on a cluster” is a hybrid's on the slab, corrected to the named method on a cluster that is cut from it, and so isn't independent of that hybrid's."], "members": [{"member": "0, (*O)₃SiF, bond to *O (a back bond)", "r²SCAN+rVV10": -1.31, "CCSD(T) on a cluster": -1.12, "HSE06-D3(BJ)": -1.22, "rev-vdW-DF2": -1.22, "RPBE": -0.7, "ωB97M-V": -1.14}, {"member": "1, (*O)₂SiF₂, bond to *O (a back bond)", "note": "Its own record lists a doubt.", "r²SCAN+rVV10": -1.43, "CCSD(T) on a cluster": -1.2, "HSE06-D3(BJ)": -1.28, "rev-vdW-DF2": -1.3, "RPBE": -0.67, "ωB97M-V": -1.23}, {"member": "2, (*O)SiF₃, bond to *O (a back bond)", "note": "Its own record lists a doubt. Its path starts after some of the surface's atoms have changed their bonds, whose barrier wasn't calculated.", "r²SCAN+rVV10": -1.36, "CCSD(T) on a cluster": -1.13, "HSE06-D3(BJ)": -1.22, "rev-vdW-DF2": -1.26, "RPBE": -0.69, "ωB97M-V": -1.16}], "agreement": {"margin": 0.03, "all methods but CCSD(T) on a cluster and RPBE": {"on_each_member's_sign": {"agree": 3, "disagree": 0}, "on_each_pair's_order": {"agree": 2, "disagree": 0, "too_close_to_tell": 1}}, "all methods": {"on_each_member's_sign": {"agree": 3, "disagree": 0}, "on_each_pair's_order": {"agree": 0, "disagree": 0, "too_close_to_tell": 3}}, "HSE06-D3(BJ) against r²SCAN+rVV10": {"on_each_member's_sign": {"agree": 3, "disagree": 0}, "on_each_pair's_order": {"agree": 2, "disagree": 0, "too_close_to_tell": 1}, "mean_difference": 0.127, "mean_absolute_difference_as_percent_of_the_mean_size": 9.3, "mean_absolute_difference_in_changes_between_members_as_percent_of_their_mean_size": 50.0}, "rev-vdW-DF2 against r²SCAN+rVV10": {"on_each_member's_sign": {"agree": 3, "disagree": 0}, "on_each_pair's_order": {"agree": 3, "disagree": 0}, "mean_difference": 0.107, "mean_absolute_difference_as_percent_of_the_mean_size": 7.8, "mean_absolute_difference_in_changes_between_members_as_percent_of_their_mean_size": 33.3}, "ωB97M-V against r²SCAN+rVV10": {"on_each_member's_sign": {"agree": 3, "disagree": 0}, "on_each_pair's_order": {"agree": 2, "disagree": 0, "too_close_to_tell": 1}, "mean_difference": 0.19, "mean_absolute_difference_as_percent_of_the_mean_size": 13.9, "mean_absolute_difference_in_changes_between_members_as_percent_of_their_mean_size": 25.0}, "CCSD(T) on a cluster against r²SCAN+rVV10": {"on_each_member's_sign": {"agree": 3, "disagree": 0}, "on_each_pair's_order": {"agree": 2, "disagree": 0, "too_close_to_tell": 1}, "mean_difference": 0.217, "mean_absolute_difference_as_percent_of_the_mean_size": 15.9, "mean_absolute_difference_in_changes_between_members_as_percent_of_their_mean_size": 33.3}, "RPBE against r²SCAN+rVV10": {"on_each_member's_sign": {"agree": 3, "disagree": 0}, "on_each_pair's_order": {"agree": 0, "disagree": 0, "too_close_to_tell": 3}, "mean_difference": 0.68, "mean_absolute_difference_as_percent_of_the_mean_size": 49.8, "mean_absolute_difference_in_changes_between_members_as_percent_of_their_mean_size": 125.0}}}, {"quantity": "the reaction energy, in eV", "methods_and_checks": ["Plane-wave PAW DFT on slabs in the DFT code, with no zero-point terms. A learned potential proposed the structures, r²SCAN+rVV10 converged them, and any other method is a single point on those. Where 17 saddles from the same search were set against experiments, mostly for small molecules on silicon and metals, r²SCAN+rVV10's energy from the gas was off by 0.38 eV on average (70% of their mean size), and too low in 16. Against seven measured activation energies of eliminations from silanes, halodisilanes and germanes in the gas, r²SCAN+rVV10 with zero-point terms was off by 0.18 eV on average (8%), and missed our mark on the changes between like reactions (0.28 eV off, or about 100% of their mean size). On those molecules ωB97M-V (7%) and CCSD(T) (5%) met our marks. The highest step of one atom's removal didn't predict the measured activation energies of eight whole etches of Si and SiO₂, and missed our mark. Three of those, all by halogens or their atoms, had a stage for which no path to a stable product was found, and the other five were off by 0.8 eV on average (about 80%). RPBE has no dispersion term, so can put a state that dispersion binds, as it does a large adsorbed molecule, far too high. The methods' agreement is therefore also counted without it. A value “on a cluster” is a hybrid's on the slab, corrected to the named method on a cluster that is cut from it, and so isn't independent of that hybrid's."], "members": [{"member": "0, (*O)₃SiF, bond to *O (a back bond)", "note": "It's to the lowest product found, which is at another bond or site than the path. The path's own is +0.05 eV in r²SCAN+rVV10.", "r²SCAN+rVV10": -0.47, "CCSD(T) on a cluster": -0.36, "HSE06-D3(BJ)": -0.32, "rev-vdW-DF2": -0.36, "RPBE": -0.07, "ωB97M-V": -0.42}, {"member": "1, (*O)₂SiF₂, bond to *O (a back bond)", "note": "Its own record lists a doubt. It's to the lowest product found, which is at another bond or site than the path. The path's own is -0.43 eV in r²SCAN+rVV10.", "r²SCAN+rVV10": -0.5, "CCSD(T) on a cluster": -0.43, "HSE06-D3(BJ)": -0.39, "rev-vdW-DF2": -0.44, "RPBE": -0.29, "ωB97M-V": -0.43}, {"member": "2, (*O)SiF₃, bond to *O (a back bond)", "note": "Its own record lists a doubt. Its path starts after some of the surface's atoms have changed their bonds, whose barrier wasn't calculated. It's to the lowest product found. The path's own is -0.11 eV in r²SCAN+rVV10.", "r²SCAN+rVV10": -0.2, "CCSD(T) on a cluster": -0.12, "HSE06-D3(BJ)": -0.11, "rev-vdW-DF2": -0.22, "RPBE": -0.52, "ωB97M-V": -0.13}], "agreement": {"margin": 0.03, "all methods but CCSD(T) on a cluster and RPBE": {"on_each_member's_sign": {"agree": 3, "disagree": 0}, "on_each_pair's_order": {"agree": 2, "disagree": 0, "too_close_to_tell": 1}}, "all methods": {"on_each_member's_sign": {"agree": 3, "disagree": 0}, "on_each_pair's_order": {"agree": 0, "disagree": 2, "too_close_to_tell": 1}}, "HSE06-D3(BJ) against r²SCAN+rVV10": {"on_each_member's_sign": {"agree": 3, "disagree": 0}, "on_each_pair's_order": {"agree": 2, "disagree": 0, "too_close_to_tell": 1}, "mean_difference": 0.117, "mean_absolute_difference_as_percent_of_the_mean_size": 29.9, "mean_absolute_difference_in_changes_between_members_as_percent_of_their_mean_size": 20.0}, "rev-vdW-DF2 against r²SCAN+rVV10": {"on_each_member's_sign": {"agree": 3, "disagree": 0}, "on_each_pair's_order": {"agree": 2, "disagree": 0, "too_close_to_tell": 1}, "mean_difference": 0.05, "mean_absolute_difference_as_percent_of_the_mean_size": 16.2, "mean_absolute_difference_in_changes_between_members_as_percent_of_their_mean_size": 43.3}, "ωB97M-V against r²SCAN+rVV10": {"on_each_member's_sign": {"agree": 3, "disagree": 0}, "on_each_pair's_order": {"agree": 2, "disagree": 0, "too_close_to_tell": 1}, "mean_difference": 0.0633, "mean_absolute_difference_as_percent_of_the_mean_size": 16.2, "mean_absolute_difference_in_changes_between_members_as_percent_of_their_mean_size": 6.7}, "CCSD(T) on a cluster against r²SCAN+rVV10": {"on_each_member's_sign": {"agree": 3, "disagree": 0}, "on_each_pair's_order": {"agree": 2, "disagree": 0, "too_close_to_tell": 1}, "mean_difference": 0.0867, "mean_absolute_difference_as_percent_of_the_mean_size": 22.2, "mean_absolute_difference_in_changes_between_members_as_percent_of_their_mean_size": 13.3}, "RPBE against r²SCAN+rVV10": {"on_each_member's_sign": {"agree": 3, "disagree": 0}, "on_each_pair's_order": {"agree": 0, "disagree": 2, "too_close_to_tell": 1}, "mean_difference": 0.0967, "mean_absolute_difference_as_percent_of_the_mean_size": 79.5, "mean_absolute_difference_in_changes_between_members_as_percent_of_their_mean_size": 240.0}}}]}